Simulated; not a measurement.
{"series": "Ions by the loss of NHMe from As(NHMe)X2, in the gas", "what_changes": "the ligand X", "about": "These values are gathered from the members' own records, and the series may have further members that aren't given here. A pair of members is compared in the methods that have both. The methods disagree on it if two put it in opposite orders, each by more than any stated margin, and it's otherwise too close to tell if one is within that margin. Signs are counted likewise. A percentage is null where the mean size is within the margin. Agreement between methods doesn't show that they're right.", "quantities": [{"quantity": "the threshold at 0 K of dissociative attachment, with the electron on what is lost, in eV", "methods_and_checks": ["A threshold is the least energy that an electron has to bring for the parts at rest, with no barrier or resonance calculated, and a negative one means that the step gives out energy. Single points in PySCF, in a triple-zeta basis with diffuse functions (quadruple zeta for CCSD(T)), on ωB97X-D3(BJ) structures, with a shared spin–orbit shift and, unless the value is vertical, zero-point energy. A member may never have been made. Each ion has the lowest form that any start reached. Other isomers weren't searched for, and may lie lower. Thresholds of attachment aren't checked against measurements."], "members": [{"member": "e⁻ + AsH2(NHMe) → AsH2 + NHMe⁻ (X = H)", "ωB97M-V": 2.1, "PBE0-D3(BJ)": 2.15, "r²SCAN-D4": 2.03, "B2GP-PLYP-D3(BJ)": 2.14, "CCSD(T)": 2.08}, {"member": "e⁻ + AsMe2(NHMe) → AsMe2 + NHMe⁻ (X = Me)", "ωB97M-V": 2.26, "PBE0-D3(BJ)": 2.28, "r²SCAN-D4": 2.17, "B2GP-PLYP-D3(BJ)": 2.29, "CCSD(T)": 2.28}, {"member": "e⁻ + AsCl2(NHMe) → AsCl2 + NHMe⁻ (X = Cl)", "ωB97M-V": 2.38, "PBE0-D3(BJ)": 2.41, "r²SCAN-D4": 2.31, "B2GP-PLYP-D3(BJ)": 2.43, "CCSD(T)": 2.4}], "agreement": {"margin": 0.05, "all methods": {"on_each_member's_sign": {"agree": 3, "disagree": 0}, "on_each_pair's_order": {"agree": 3, "disagree": 0}}, "PBE0-D3(BJ) against ωB97M-V": {"on_each_member's_sign": {"agree": 3, "disagree": 0}, "on_each_pair's_order": {"agree": 3, "disagree": 0}, "mean_difference": 0.0333, "mean_absolute_difference_as_percent_of_the_mean_size": 1.5, "mean_absolute_difference_in_changes_between_members_as_percent_of_their_mean_size": 10.7}, "r²SCAN-D4 against ωB97M-V": {"on_each_member's_sign": {"agree": 3, "disagree": 0}, "on_each_pair's_order": {"agree": 3, "disagree": 0}, "mean_difference": -0.0767, "mean_absolute_difference_as_percent_of_the_mean_size": 3.4, "mean_absolute_difference_in_changes_between_members_as_percent_of_their_mean_size": 7.1}, "B2GP-PLYP-D3(BJ) against ωB97M-V": {"on_each_member's_sign": {"agree": 3, "disagree": 0}, "on_each_pair's_order": {"agree": 3, "disagree": 0}, "mean_difference": 0.04, "mean_absolute_difference_as_percent_of_the_mean_size": 1.8, "mean_absolute_difference_in_changes_between_members_as_percent_of_their_mean_size": 7.1}, "CCSD(T) against ωB97M-V": {"on_each_member's_sign": {"agree": 3, "disagree": 0}, "on_each_pair's_order": {"agree": 3, "disagree": 0}, "mean_difference": 0.00667, "mean_absolute_difference_as_percent_of_the_mean_size": 0.9, "mean_absolute_difference_in_changes_between_members_as_percent_of_their_mean_size": 14.3}}}, {"quantity": "the threshold at 0 K of dissociative ionisation, in eV", "methods_and_checks": ["A threshold is the least energy that an electron has to bring for the parts at rest, with no barrier or resonance calculated, and a negative one means that the step gives out energy. Single points in PySCF, in a triple-zeta basis with diffuse functions (quadruple zeta for CCSD(T)), on ωB97X-D3(BJ) structures, with a shared spin–orbit shift and, unless the value is vertical, zero-point energy. A member may never have been made. Each ion has the lowest form that any start reached. Other isomers weren't searched for, and may lie lower. The check that follows covers only the members that are marked as within it. On 16 measured thresholds of dissociative ionisation (of halomethanes, three hydrides and three carbonyls), ωB97M-V is off by a mean of 0.25 eV (2.1%), which passes the limit of 3% that was set beforehand, as do its trends."], "members": [{"member": "e⁻ + AsH2(NHMe) → AsH2⁺ + NHMe + 2 e⁻ (X = H)", "ωB97M-V": 11.8, "PBE0-D3(BJ)": 11.92, "r²SCAN-D4": 11.95, "B2GP-PLYP-D3(BJ)": 11.84, "CCSD(T)": 11.86}, {"member": "e⁻ + AsMe2(NHMe) → AsMe2⁺ + NHMe + 2 e⁻ (X = Me)", "ωB97M-V": 10.42, "PBE0-D3(BJ)": 10.42, "r²SCAN-D4": 10.37, "B2GP-PLYP-D3(BJ)": 10.48, "CCSD(T)": 10.58}, {"member": "e⁻ + AsCl2(NHMe) → AsCl2⁺ + NHMe + 2 e⁻ (X = Cl)", "ωB97M-V": 11.38, "PBE0-D3(BJ)": 11.35, "r²SCAN-D4": 11.23, "B2GP-PLYP-D3(BJ)": 11.39, "CCSD(T)": 11.45}], "agreement": {"margin": 0.05, "all methods": {"on_each_member's_sign": {"agree": 3, "disagree": 0}, "on_each_pair's_order": {"agree": 3, "disagree": 0}}, "PBE0-D3(BJ) against ωB97M-V": {"on_each_member's_sign": {"agree": 3, "disagree": 0}, "on_each_pair's_order": {"agree": 3, "disagree": 0}, "mean_difference": 0.03, "mean_absolute_difference_as_percent_of_the_mean_size": 0.4, "mean_absolute_difference_in_changes_between_members_as_percent_of_their_mean_size": 10.9}, "r²SCAN-D4 against ωB97M-V": {"on_each_member's_sign": {"agree": 3, "disagree": 0}, "on_each_pair's_order": {"agree": 3, "disagree": 0}, "mean_difference": -0.0167, "mean_absolute_difference_as_percent_of_the_mean_size": 1.0, "mean_absolute_difference_in_changes_between_members_as_percent_of_their_mean_size": 21.7}, "B2GP-PLYP-D3(BJ) against ωB97M-V": {"on_each_member's_sign": {"agree": 3, "disagree": 0}, "on_each_pair's_order": {"agree": 3, "disagree": 0}, "mean_difference": 0.0367, "mean_absolute_difference_as_percent_of_the_mean_size": 0.3, "mean_absolute_difference_in_changes_between_members_as_percent_of_their_mean_size": 3.6}, "CCSD(T) against ωB97M-V": {"on_each_member's_sign": {"agree": 3, "disagree": 0}, "on_each_pair's_order": {"agree": 3, "disagree": 0}, "mean_difference": 0.0967, "mean_absolute_difference_as_percent_of_the_mean_size": 0.9, "mean_absolute_difference_in_changes_between_members_as_percent_of_their_mean_size": 7.2}}}, {"quantity": "the threshold at 0 K of dissociative attachment, with the electron on what remains, in eV", "methods_and_checks": ["A threshold is the least energy that an electron has to bring for the parts at rest, with no barrier or resonance calculated, and a negative one means that the step gives out energy. Single points in PySCF, in a triple-zeta basis with diffuse functions (quadruple zeta for CCSD(T)), on ωB97X-D3(BJ) structures, with a shared spin–orbit shift and, unless the value is vertical, zero-point energy. A member may never have been made. Each ion has the lowest form that any start reached. Other isomers weren't searched for, and may lie lower. Thresholds of attachment aren't checked against measurements."], "members": [{"member": "e⁻ + AsH2(NHMe) → AsH2⁻ + NHMe (X = H)", "ωB97M-V": 1.3, "PBE0-D3(BJ)": 1.26, "r²SCAN-D4": 1.12, "B2GP-PLYP-D3(BJ)": 1.37, "CCSD(T)": 1.29}, {"member": "e⁻ + AsMe2(NHMe) → AsMe2⁻ + NHMe (X = Me)", "ωB97M-V": 2.01, "PBE0-D3(BJ)": 1.99, "r²SCAN-D4": 1.85, "B2GP-PLYP-D3(BJ)": 2.05, "CCSD(T)": 2.01}, {"member": "e⁻ + AsCl2(NHMe) → AsCl2⁻ + NHMe (X = Cl)", "note": "The methods disagree on the spin of AsCl2⁻: the triplet is lower in r²SCAN-D4, by up to 0.04 eV. The relaxed AsCl2⁻ is taken as the singlet in every method.", "ωB97M-V": 1.0, "PBE0-D3(BJ)": 1.02, "r²SCAN-D4": 0.96, "B2GP-PLYP-D3(BJ)": 1.08, "CCSD(T)": 1.05}], "agreement": {"margin": 0.05, "all methods": {"on_each_member's_sign": {"agree": 3, "disagree": 0}, "on_each_pair's_order": {"agree": 3, "disagree": 0}}, "PBE0-D3(BJ) against ωB97M-V": {"on_each_member's_sign": {"agree": 3, "disagree": 0}, "on_each_pair's_order": {"agree": 3, "disagree": 0}, "mean_difference": -0.0133, "mean_absolute_difference_as_percent_of_the_mean_size": 1.9, "mean_absolute_difference_in_changes_between_members_as_percent_of_their_mean_size": 5.9}, "r²SCAN-D4 against ωB97M-V": {"on_each_member's_sign": {"agree": 3, "disagree": 0}, "on_each_pair's_order": {"agree": 3, "disagree": 0}, "mean_difference": -0.127, "mean_absolute_difference_as_percent_of_the_mean_size": 8.8, "mean_absolute_difference_in_changes_between_members_as_percent_of_their_mean_size": 13.9}, "B2GP-PLYP-D3(BJ) against ωB97M-V": {"on_each_member's_sign": {"agree": 3, "disagree": 0}, "on_each_pair's_order": {"agree": 3, "disagree": 0}, "mean_difference": 0.0633, "mean_absolute_difference_as_percent_of_the_mean_size": 4.4, "mean_absolute_difference_in_changes_between_members_as_percent_of_their_mean_size": 4.0}, "CCSD(T) against ωB97M-V": {"on_each_member's_sign": {"agree": 3, "disagree": 0}, "on_each_pair's_order": {"agree": 3, "disagree": 0}, "mean_difference": 0.0133, "mean_absolute_difference_as_percent_of_the_mean_size": 1.4, "mean_absolute_difference_in_changes_between_members_as_percent_of_their_mean_size": 5.9}}}]}